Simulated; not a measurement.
{"formula": "La2FeCrO6", "space_group": "P2_1/c", "property": "relaxed structure and formation energy", "method": {"name": "r²SCAN+U (U = 2.5 eV on Fe and 1 eV on Cr)", "program": "dft", "known_error": "On oxides and halides with a U in our tests, it missed measured formation enthalpies by 0.03 eV per atom and volumes by 1% on average. Its competing phases and elements may have used any of our builds. Put on one zero, their energies agreed within 0.13 meV per atom in nine of ten, but about one magnetic run in fifty ended in another state."}, "notes": ["A learned potential took the relaxation's first steps, and DFT finished it. No distortion of lower symmetry was looked for, except any that an order of spins or orbitals brings, so the crystal may be unstable against one.", "The hull is built from a list of measured and predicted phases of these elements, in the same method. Most of those were relaxed by a learned potential and then loosely by DFT, which in a few left the potential's cell as it was.", "The energies of the metals with a U, and of O₂, F₂ and Cl₂, each have a shift that is fitted to measured formation enthalpies.", "A label such as O1 counts that element's sites, in the structure's order.", "Through its 9 O, La shares faces with 1 Fe and 1 Cr, edges with 6 La, 3 Fe and 3 Cr, and corners with 6 La. Through its 6 O, Fe shares faces with 2 La, edges with 6 La, and corners with 6 Cr. Through its 6 O, Cr shares faces with 2 La, edges with 6 La, and corners with 6 Fe.", "The formation energy is relative to double hcp La, Fe's fitted energy, Cr's fitted energy and O₂'s fitted energy.", "Our list of phases has no other structure of this formula, so none was compared.", "The relaxed crystal is itself among the listed phases, one from the Materials Project.", "In our tests on oxides, the gap in r²SCAN with a U missed measured ones by 0.5 eV on average, and was about as often too wide as too narrow.", "r²SCAN+U can choose the wrong magnetic order, or give one to a crystal that really has none."], "values": {"formation_energy_eV_per_atom": -3.014, "energy_above_hull_meV_per_atom": 9, "band_gap_eV": 2.01, "gap_is_direct": true, "least_direct_gap_eV": 2.01, "density_g_per_cm3": 6.65, "volume_Å3_per_atom": 12.02, "magnetic_order": "ferrimagnetic", "kind_of_order_is_decided_in_this_method": true, "net_moment_μB_per_formula_unit": 2.0, "dimensions_of_bonding": 3, "is_polar": false, "nearest_neighbours_Å": {"Cr–O": 1.98, "Fe–O": 2.02, "La–O": 2.41}, "neighbours": {"La": "9 O at 2.41 to 3.05 Å [1 more O at 3.15 Å]", "Fe": "6 O at 2.02 Å [FeO₆ octahedron]", "Cr": "6 O at 1.98 Å [CrO₆ octahedron]", "O1": "1 Cr at 1.98 Å, 1 Fe at 2.02 Å (Cr–O–Fe 157°) and 3 La (1 at 2.44, 1 at 2.65 and 1 at 2.79 Å)", "O2": "1 Cr at 1.98 Å, 1 Fe at 2.02 Å (Cr–O–Fe 157°) and 3 La (1 at 2.44, 1 at 2.65 and 1 at 2.78 Å)", "O3": "1 Cr at 1.98 Å, 1 Fe at 2.02 Å (Cr–O–Fe 156°) and 3 La (1 at 2.41, 1 at 2.57 and 1 at 3.05 Å)"}, "shortest_distances_of_other_pairs_Å": {"La–Cr": 3.26, "La–Fe": 3.26, "La–La": 3.87, "Fe–Cr": 3.91}, "lowest_mixture_of_other_formulas": [{"formula": "LaCrO3", "space_group": "Pnma", "share_of_atoms": 0.5, "formation_energy_eV_per_atom": -3.199, "structure_is_from": "the Materials Project"}, {"formula": "LaFeO3", "space_group": "Pnma", "share_of_atoms": 0.5, "formation_energy_eV_per_atom": -2.848, "structure_is_from": "the Materials Project"}], "energy_above_that_mixture_meV_per_atom": 9}, "structure": {"cell": {"a": 5.539, "b": 5.546, "c": 9.59, "beta": 125.31}, "sites": [["La", "4e", 0.2438, 0.0298, 0.7501], ["Fe", "2a", 0, 0, 0], ["Cr", "2d", 0.5, 0, 0.5], ["O", "4e", 0.1805, 0.2153, 0.4605], ["O", "4e", 0.2454, 0.7194, 0.4605], ["O", "4e", 0.3262, 0.0137, 0.2522]], "relaxed_in": "r²SCAN+U (U = 2.5 eV on Fe and 1 eV on Cr)", "before_relaxation": {"source": "a calculated one from the Materials Project", "space_group": "P2_1/c", "cell": {"a": 5.604, "b": 5.602, "c": 9.695, "beta": 125.3}, "sites": [["La", "4e", 0.2422, 0.0286, 0.75], ["Fe", "2a", 0, 0, 0], ["Cr", "2d", 0.5, 0, 0.5], ["O", "4e", 0.1752, 0.2185, 0.4558], ["O", "4e", 0.2369, 0.7191, 0.4559], ["O", "4e", 0.3322, 0.0157, 0.2504]]}}, "notes_on_the_results": {"notes": ["Occupations of the d shells' natural orbitals, out of 1 for each spin, with U = 1 eV on Cr and 2.5 eV on Fe: Fe, majority 1.00 × 3, 0.99 × 2 and minority 0.25 × 2, 0.12, 0.11, 0.10; Cr, majority 0.97 × 3, 0.29 × 2 and minority 0.26 × 2, 0.11, 0.10 × 2.", "The band gap is direct, at the zone-boundary point k = (0.5, 0.5, −0.5). Both edges of the gap belong to the minority spin. The conduction bands are as low at a point near k = (0.23, 0.21, −0.2), to within 0.01 eV. Here k is in the reciprocal axes of the conventional cell."]}, "run_times": {"relaxation_and_ground_state": ["r²SCAN+U single point, 4 runs (spin-polarised): from 8 s (20 atoms, 36 k-points) to 51 s (40 atoms, 100 k-points) on 16 vCPUs, summing to 2.0 min.", "r²SCAN+U single point, 22 runs: from 9 s (20 atoms, 24 k-points, spin-polarised, light settings) to 76 s (40 atoms, 12 k-points, spin-polarised, light settings) on 4 vCPUs, summing to 9.7 min.", "r²SCAN+U single point (20 atoms, 150 k-points, spin-polarised): 4 s on one H100 GPU.", "r²SCAN+U relaxation (20 atoms, 36 k-points, spin-polarised, 5 steps): 4 s on one H100 GPU.", "r²SCAN+U relaxation, 2 runs (spin-polarised, 5 steps): 38 s (20 atoms, 36 k-points) and 87 s (40 atoms, 18 k-points) on 4 vCPUs (Intel Xeon 6975P-C).", "r²SCAN+U single point with band energies (20 atoms, 200 k-points, bands at 94 k-points, spin-polarised): 26 s on 16 vCPUs (AMD EPYC).", "r²SCAN+U single point with band energies (20 atoms, 200 k-points, bands at 38 k-points, spin-polarised): 4 s on one H100 GPU.", "r²SCAN+U single point with band energies (20 atoms, 200 k-points, bands at 17 k-points, spin-polarised): 38 s on 4 vCPUs (AMD EPYC 9R45).", "Together these used 89 vCPU-minutes and 12 s of an H100."]}}